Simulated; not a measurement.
{"formula": "BaZnTeO5", "space_group": "C2/c", "property": "phonon spectrum", "method": {"name": "harmonic phonons by finite displacements in r²SCAN", "program": "Our DFT code for the forces and phonopy 4.13 for the interpolation, with our own scripts for the force constants and sums", "known_error": "In our tests of r²SCAN, 11 of 136 crystals with a measured structure had an imaginary mode, and in 7 crystals whose lowest mode was at 20i to 73i cm⁻¹, VASP's lay within 9 cm⁻¹ of it."}, "notes": ["The force constants are from frozen waves at 6 distinct wavevectors, on a superlattice that is at least 11 Å across.", "The LO–TO splitting is from Born charges and ε∞ found by perturbation theory in our DFT code with r²SCAN.", "The zone's boundary is listed only where a wave doubles the cell.", "A negative frequency is an imaginary one.", "Wavevectors q are in the reciprocal axes of the conventional cell. After ≡ comes the shortest equivalent one.", "The values leave out spin–orbit coupling.", "The remaining notes are on the crystal's structure and ground state.", "The gap of an oxide of Zn, Cd, In or tetravalent Sn in r²SCAN is often half the real one."], "caution": "Some of these results are doubtful; see the notes after them.", "values": {"has_imaginary_modes": true, "most_imaginary_frequency_cm-1": -33, "most_imaginary_at": "Γ", "highest_frequency_cm-1": 781, "optical_frequencies_at_gamma_cm-1": [-33, 53, 60, 114, 116, 127, 136, 155, 160, 169, 174, 195, 204, 208, 215, 237, 240, 243, 278, 281, 302, 334, 334, 335, 362, 368, 375, 382, 415, 421, 440, 457, 460, 466, 504, 557, 575, 599, 601, 619, 631, 698, 704, 706, 778], "frequencies_at_zone_boundary_cm-1": {"q = (1, 0, 0) ≡ (0, 1, 0)": [-6, 18, 63, 82, 97, 104, 115, 119, 123, 143, 151, 159, 170, 175, 185, 197, 198, 212, 244, 255, 256, 277, 286, 295, 316, 326, 342, 352, 377, 378, 382, 401, 443, 451, 470, 483, 486, 517, 562, 597, 602, 628, 634, 678, 705, 706, 713, 776], "q = (1/2, 1/2, 1/2)": [4, 53, 72, 85, 100, 100, 114, 114, 129, 137, 144, 160, 162, 176, 194, 200, 201, 216, 228, 231, 251, 262, 316, 317, 335, 337, 345, 346, 364, 375, 385, 391, 440, 444, 470, 474, 492, 512, 563, 586, 607, 613, 637, 654, 693, 693, 764, 768], "q = (1/2, 1/2, 0)": [20, 39, 66, 84, 91, 93, 102, 110, 126, 128, 147, 157, 165, 170, 196, 203, 210, 213, 238, 240, 260, 279, 288, 294, 326, 329, 348, 358, 359, 377, 389, 394, 437, 444, 475, 478, 490, 500, 564, 601, 605, 627, 636, 649, 704, 704, 723, 780], "q = (0, 0, 1/2)": [40, 40, 75, 75, 84, 84, 110, 110, 134, 134, 158, 158, 176, 176, 194, 194, 210, 210, 228, 228, 253, 253, 314, 314, 349, 349, 354, 354, 372, 372, 417, 417, 436, 436, 444, 444, 493, 493, 568, 568, 606, 606, 647, 647, 695, 695, 775, 775], "q = (1, 0, 1/2) ≡ (0, 1, 1/2)": [50, 50, 89, 89, 97, 97, 122, 122, 134, 134, 146, 146, 165, 165, 202, 202, 215, 215, 229, 229, 260, 260, 317, 317, 334, 334, 346, 346, 362, 362, 390, 390, 449, 449, 477, 477, 487, 487, 590, 590, 616, 616, 646, 646, 692, 692, 764, 764]}, "dispersion_cm-1": {"(ζ, 0, 0)": {"ζ = 0": [-33, 0, 0, 0, 57, 60, 114, 118, 127, 136, 157, 160, 174, 190, 195, 204, 215, 216, 237, 240, 243, 279, 291, 302, 334, 334, 343, 362, 368, 375, 382, 415, 440, 457, 460, 466, 482, 504, 557, 575, 601, 619, 628, 692, 698, 706, 711, 778], "ζ = 1/6*": [-34, -3, 30, 55, 60, 65, 109, 113, 126, 140, 156, 157, 169, 191, 192, 202, 213, 215, 241, 241, 245, 279, 291, 301, 331, 334, 345, 361, 365, 377, 380, 409, 439, 450, 467, 473, 481, 503, 563, 575, 602, 617, 629, 690, 697, 706, 712, 779], "ζ = 1/2*": [18, 27, 67, 76, 85, 95, 109, 113, 130, 137, 144, 158, 165, 168, 191, 203, 207, 215, 236, 241, 261, 279, 289, 295, 326, 328, 350, 356, 363, 375, 388, 396, 434, 447, 475, 477, 493, 498, 579, 596, 602, 608, 632, 685, 695, 706, 711, 779], "ζ = 1": [-6, 18, 63, 82, 97, 104, 115, 119, 123, 143, 151, 159, 170, 175, 185, 197, 198, 212, 244, 255, 256, 277, 286, 295, 316, 326, 342, 352, 377, 378, 382, 401, 443, 451, 470, 483, 486, 517, 562, 597, 602, 628, 634, 678, 705, 706, 713, 776]}, "(0, ζ, 0)": {"ζ = 0": [-33, 0, 0, 0, 53, 60, 114, 115, 127, 136, 155, 160, 169, 174, 199, 204, 208, 235, 237, 243, 249, 278, 281, 302, 334, 335, 336, 362, 375, 382, 389, 416, 421, 440, 460, 465, 503, 504, 557, 575, 599, 601, 631, 667, 704, 706, 735, 778], "ζ = 5/12*": [-47, 20, 47, 65, 80, 83, 111, 112, 132, 133, 144, 161, 168, 173, 190, 199, 209, 233, 236, 241, 257, 281, 283, 300, 325, 334, 337, 360, 372, 384, 386, 407, 427, 454, 458, 470, 497, 512, 559, 594, 596, 604, 632, 669, 704, 709, 728, 778], "ζ = 1/2*": [-45, 21, 52, 69, 84, 96, 111, 114, 131, 132, 143, 161, 167, 173, 185, 199, 210, 230, 237, 244, 258, 281, 283, 299, 322, 332, 338, 359, 372, 382, 386, 405, 430, 457, 458, 472, 495, 513, 559, 596, 600, 604, 632, 670, 704, 709, 725, 777], "ζ = 1": [-6, 18, 63, 82, 97, 104, 115, 119, 123, 143, 151, 159, 170, 175, 185, 197, 198, 212, 244, 255, 256, 277, 286, 295, 316, 326, 342, 352, 377, 378, 382, 401, 443, 451, 470, 483, 486, 517, 562, 597, 602, 628, 634, 678, 705, 706, 713, 776]}, "(0, 0, ζ)": {"ζ = 0": [-33, 0, 0, 0, 60, 60, 114, 116, 127, 136, 155, 160, 170, 174, 195, 204, 208, 215, 237, 240, 243, 279, 302, 316, 334, 334, 362, 368, 370, 382, 415, 415, 431, 440, 457, 460, 466, 504, 557, 575, 601, 605, 619, 667, 698, 706, 766, 778], "ζ = 1/4*": [-17, 37, 55, 56, 70, 79, 101, 118, 125, 140, 153, 162, 174, 179, 181, 206, 209, 213, 234, 237, 243, 267, 306, 328, 328, 340, 359, 367, 371, 378, 416, 416, 433, 439, 444, 456, 477, 502, 561, 573, 603, 606, 626, 664, 697, 699, 770, 778], "ζ = 1/2": [40, 40, 75, 75, 84, 84, 110, 110, 134, 134, 158, 158, 176, 176, 194, 194, 210, 210, 228, 228, 253, 253, 314, 314, 349, 349, 354, 354, 372, 372, 417, 417, 436, 436, 444, 444, 493, 493, 568, 568, 606, 606, 647, 647, 695, 695, 775, 775]}}, "density_of_states": {"bin_width_cm-1": 40, "percent_of_modes": [2, 5, 8, 9, 7, 9, 5, 4, 9, 8, 3, 6, 4, 0, 4, 6, 2, 4, 1, 3], "percent_imaginary": 0.8}, "mean_frequency_cm-1": null, "zero_point_energy_meV_per_atom": null, "vibrational_entropy_J_per_K_mol_atoms": null, "isochoric_heat_capacity_J_per_K_mol_atoms": null}, "structure": {"cell": {"a": 6.968, "b": 9.608, "c": 7.46, "beta": 112.56}, "sites": [["Ba", "4e", 0, 0.337, 0.25], ["Zn", "4e", 0, 0.6939, 0.25], ["Te", "4a", 0, 0, 0], ["O", "4e", 0, 0.0599, 0.25], ["O", "8f", 0.0904, 0.1853, 0.587], ["O", "8f", 0.2153, 0.4384, 0.9203]], "relaxed_in": "r²SCAN", "starting_structure": "a calculated one from the Alexandria database"}, "ground_state": {"method": "r²SCAN", "program": "our DFT code", "energy_above_hull_meV_per_atom": 26, "magnetic_order": "none"}, "notes_on_the_results": {"notes": ["There are imaginary modes at 2 of the 6 wavevectors that were calculated. The lowest calculated mode is 33i cm⁻¹ at Γ. It has 51% of its kinetic energy on O, 27% on Ba and 22% on Zn. O moves furthest. So the crystal would distort at 0 K, unless zero-point motion prevents it. Heat can make such a structure stable, which harmonic phonons can't show. The interpolation between the waves goes down to 47i cm⁻¹, which may be its own error.", "The optical frequencies at Γ are without the shift of the longitudinal modes, which takes none above the highest.", "The sums over the modes don't count as values, since they need every mode to be real. With every imaginary mode, which is 0.8% of all, taken as a real one of the same size, the sums over the zone give a mean frequency of 339 cm⁻¹, a zero-point energy of 63.0 meV per atom, and at 298 K an entropy of 22.2 and a heat capacity of 19.4 J/(K·mol of atoms). The lowest gap in the spectrum runs from 517 to 557 cm⁻¹.", "The dispersion's lines are in the reciprocal axes of the conventional cell, and run from Γ up to the wave that doubles the primitive cell. A point with * is interpolated, which is least sure for the lowest branches, and can make a real mode imaginary. At ζ = 0 the longitudinal modes have their shift for that direction. A mode with * that lies below the lowest calculated one may be the interpolation's own error. Here the interpolation may well make the lowest modes too soft."]}, "run_times": {"this_property": ["Our DFT code, r²SCAN single point (16 atoms, 128 k-points): 23 s on 4 vCPUs (AMD EPYC).", "Our DFT code, r²SCAN single point, 121 runs: from 10 s (16 atoms, 128 k-points) to 32 s (32 atoms, 64 k-points) on 16 vCPUs (AMD EPYC), summing to 44 min.", "Our DFT code, r²SCAN DFPT permittivity and Born charges with their ground state (16 atoms, 84 k-points, further k-points of its own for the field's response): 28 s on 16 vCPUs (AMD EPYC).", "phonopy, phonon spectrum and thermal properties from given force constants (16 atoms): 5 s on 4 vCPUs (AMD EPYC).", "phonopy, phonon density of states from given force constants (16 atoms): 2 s on 4 vCPUs (AMD EPYC).", "phonopy, phonon dispersion from given force constants (16 atoms): 2 s on 4 vCPUs (AMD EPYC).", "Together these used 12 vCPU-hours."]}}